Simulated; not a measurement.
{"formula": "Ca4Ta2O9", "space_group": "P2_1/c", "property": "lattice thermal conductivity", "of": {"temperature_K": 300}, "method": {"name": "the phonons' Boltzmann equation with three-phonon, four-phonon and isotope scattering, and wave-like tunnelling between branches, on forces from r²SCAN", "program": "The DFT code, phono3py 4.13 and FourPhonon 1.3, with our own scripts for the force constants", "known_error": "Our test against measurement left out runs that failed such a check."}, "notes": ["The crystal is taken as perfectly ordered, and any mixing of its elements on one kind of site, as in a solid solution, would usually lower the conductivity, and greatly if their masses differ widely.", "An element's sites are numbered in the order in which the structure lists them.", "Wavevectors q are in the reciprocal axes of the conventional cell.", "The values leave out spin–orbit coupling.", "The remaining notes are on the crystal's structure and ground state.", "In a wide-gap oxide of Ti, V, Nb, Ta, Mo or W, the gap in r²SCAN is typically 0 to 15% below the measured edge of absorption, by our tests."], "caution": "Some of these results are doubtful; see the notes after them.", "values": {"conductivity_W_per_m_K": null}, "structure": {"cell": {"a": 9.807, "b": 5.519, "c": 17.046, "beta": 124.04}, "sites": [["Ca", "2a", 0, 0, 0], ["Ca", "2d", 0.5, 0, 0.5], ["Ca", "4e", 0.0463, 0.0196, 0.395], ["Ca", "4e", 0.2855, 0.5033, 0.7709], ["Ca", "4e", 0.3773, 0.0183, 0.0715], ["Ta", "4e", 0.174, 0.5079, 0.3358], ["Ta", "4e", 0.3322, 0.5105, 0.1641], ["O", "4e", 0.0458, 0.699, 0.7498], ["O", "4e", 0.1226, 0.6154, 0.4238], ["O", "4e", 0.172, 0.1702, 0.5533], ["O", "4e", 0.1979, 0.7039, 0.6293], ["O", "4e", 0.2236, 0.0923, 0.735], ["O", "4e", 0.2638, 0.2103, 0.4038], ["O", "4e", 0.378, 0.6783, 0.3987], ["O", "4e", 0.4434, 0.6183, 0.1069], ["O", "4e", 0.48, 0.2089, 0.2176]], "relaxed_in": "r²SCAN", "starting_structure": "a calculated one from the Materials Project"}, "ground_state": {"method": "r²SCAN", "program": "dft", "energy_above_hull_meV_per_atom": 0, "magnetic_order": "none"}, "notes_on_the_results": {"notes": ["The conductivity isn't settled, since the mesh of phonons is too coarse for it.", "The solution itself came to 2.38 W/(m K), as a mean over directions. That and the figures below may be far off, and count as no values. The force constants were fitted to the forces in 70 randomly displaced supercells, with Born charges found by perturbation theory with r²SCAN.", "By direction, the solution came to 2.10 W/(m K) along a, 2.72 along b and 2.34 along c.", "The heat capacity is 2.56 MJ/(m³ K). In displacements as large as classical thermal motion's, the cubic forces are 15% of the harmonic ones. The strongest bonds set that figure, which says little of a loosely held atom. Over all the modes, most of which carry little heat, the phonons' widths are on average 3.1% of their frequencies. Four-phonon collisions make 11% of the scattering of those that carry the heat.", "Half of the heat is carried by phonons below 52 cm⁻¹, and nine tenths below 186, in a spectrum that reaches 815 and whose widest gap runs from 747 to 788. Half is carried by free paths of over 27 nm, in modes that hold 0.36% of the heat capacity. Half is carried by phonons that are faster than 3.1 km/s, and half by those that live longer than 8.7 ps. These medians follow whichever modes still carry the heat, so more scattering can raise them.", "By frequency, in steps of 50 cm⁻¹ from zero, the shares of the heat are 45, 38, 4, 3, 2, 2 and 2%, with 4% above 350. By branch, counted from the lowest at each wavevector, the first 6 carry 25, 29, 18, 3, 5 and 1%, and the other 174 together 19%.", "These are the 8 modes with the largest shares of the heat on this mesh of 63 wavevectors, each with its number of equivalent wavevectors, its frequency, speed and lifetime, and their joint share: branch 3 at q = (0, 1/7, 0), ×2, 54 cm⁻¹, 5.9 km/s, 14 ps, 9.0%; branch 3 at q = (0, 0, 1/3), ×2, 50 cm⁻¹, 5.5 km/s, 11 ps, 5.5%; branch 2 at q = (0, 0, 1/3), ×2, 30 cm⁻¹, 3.6 km/s, 23 ps, 5.0%; branch 2 at q = (0, 1/7, 0), ×2, 32 cm⁻¹, 3.5 km/s, 21 ps, 4.7%; branch 1 at q = (0, 0, 1/3), ×2, 28 cm⁻¹, 3.4 km/s, 24 ps, 4.7%; branch 2 at q = (1/3, 0, −1/3), ×2, 42 cm⁻¹, 3.4 km/s, 13 ps, 3.8%; branch 2 at q = (0, 1/7, 1/3), ×4, 41 cm⁻¹, 3.2 km/s, 11 ps, 3.6%; branch 1 at q = (0, 1/7, 1/3), ×4, 40 cm⁻¹, 3.2 km/s, 11 ps, 3.6%. The modes nearest Γ also stand for the longer waves that the mesh misses, so their shares, and those of the lowest frequencies, depend on the mesh.", "It would be 9% higher without four-phonon scattering, the same with one isotope of each element, and the same by relaxation times, which treat every collision as resisting the flow. Tunnelling between modes gives 33% of it, or 0.79 W/(m K), which is left out of the shares of the heat above. Our own correction for the longest sound waves, which phono3py's mesh samples poorly, gives 15% of the conductivity. In grains of 100 nm, whose walls scatter every phonon, it is 1.95 W/(m K), or 82% as much. That includes 0.79 W/(m K) of tunnelling, which was calculated again with the walls' scattering added to the modes' widths. Of the heat in those grains, tunnelling aside, half is carried below 55 cm⁻¹ and nine tenths below 245, and the lowest three branches carry 63%. With tunnelling, the conductivity within such a grain is 1.85 W/(m K) along a, 2.16 along b and 1.91 along c. Tunnelling isn't calculated again for the mean values without four-phonon scattering and with one isotope of each element, but is held at 0.79 W/(m K).", "By the fitted force constants, the lowest optical mode at Γ is 66 cm⁻¹, moving the atoms mostly along b, with 62% of its kinetic energy on Ta (36% on Ta1 and 26% on Ta2), 21% on O and 17% on Ca; and the lowest mode of the waves that double the cell, at q = (0, 0, 1/2), is 41 cm⁻¹, moving the atoms mostly along b, with 56% of its kinetic energy on Ta (29% on Ta1 and 27% on Ta2), 23% on Ca and 21% on O. A mode can be low because its atoms are heavy, so these shares needn't show which atom is held most loosely.", "A separate calculation of its harmonic spectrum, by frozen waves, found no imaginary mode at its own wavevectors."]}, "run_times": {"this_property": ["Drawing of randomly displaced supercells: 12 s on 4 vCPUs (AMD EPYC).", "r²SCAN single point, 74 runs: from 13 s (180 atoms, 2 k-points) to 2.9 min (300 atoms, 2 k-points) on 16 vCPUs, summing to 58 min.", "r²SCAN DFPT permittivity and Born charges with their ground state (60 atoms, 16 k-points, further k-points of its own for the field's response): 60 s on 16 vCPUs (AMD EPYC).", "phono3py and FourPhonon, phonon Boltzmann transport with three-phonon scattering and randomly sampled four-phonon processes, after a fit of force constants to given forces (60 atoms, 63 three-phonon q-points): 31 min on 32 vCPUs (AMD EPYC).", "Together these used 32 vCPU-hours."]}}